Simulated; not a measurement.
{"formula": "CsPuIrO6", "space_group": "C2/m", "property": "relaxed structure and formation energy", "method": {"name": "r²SCAN+U (U = 1 eV on Pu)", "program": "dft", "known_error": "On 18 oxides and halides of Np and Pu in our tests, each left out of the fit of its elements' energies, it missed measured formation enthalpies by 0.04 eV per atom on average, but, partly against estimated enthalpies, it put some halides 0.05 to 0.27 too low."}, "notes": ["A learned potential took the relaxation's first steps, and DFT finished it. No distortion of lower symmetry was looked for, except any that an order of spins or orbitals brings, so the crystal may be unstable against one.", "The values with spin–orbit coupling rest on a further run, with no atom moved and the spins started along c. All the others leave it out.", "The hull is built from a list of measured and predicted phases of these elements, in the same method. Most of those were relaxed by a learned potential and then loosely by DFT, which in a few left the potential's cell as it was.", "The energies of the metals with a U, and of O₂, F₂ and Cl₂, each have a shift that is fitted to measured formation enthalpies.", "The density takes Pu's mass number as 244.", "The states at the Fermi level are averaged over about 0.1 eV.", "A label such as Pu1 counts that element's sites, in the structure's order.", "The formation energy is relative to bcc Cs, Pu's fitted energy, fcc Ir and O₂'s fitted energy.", "Our list of phases has no other structure of this formula, so none was compared.", "The moments on plutonium are the spins alone, without the orbital moment, which opposes the spin and is usually as large or larger. The real moments on plutonium, and their order, may be quite different, or they may vanish.", "Plutonium has no stable isotope, so this crystal is radioactive.", "The formation energy isn't corrected for spin–orbit coupling.", "The magnetic orders were compared without spin–orbit coupling, which is strong on Ir, and can change which is lowest.", "r²SCAN+U can choose the wrong magnetic order, or give one to a crystal that really has none."], "caution": "Some of these results are doubtful; see the notes after them.", "structure": {"cell": {"a": 13.067, "b": 7.306, "c": 7.808, "beta": 125.39}, "sites": [["Cs", "4i", 0.3945, 0, 0.6501], ["Pu", "2a", 0, 0, 0], ["Pu", "2c", 0, 0, 0.5], ["Ir", "4e", 0.25, 0.25, 0], ["O", "4i", 0.0773, 0, 0.3539], ["O", "4i", 0.3011, 0, 0.0388], ["O", "8j", 0.1231, 0.2027, 0.0536], ["O", "8j", 0.129, 0.2136, 0.7097]], "relaxed_in": "r²SCAN+U (U = 1 eV on Pu)", "before_relaxation": {"source": "a calculated one from the Alexandria database", "space_group": "Imma", "cell": {"a": 7.294, "b": 7.827, "c": 10.625}, "sites": [["Cs", "4e", 0, 0.25, 0.6166], ["Pu", "4a", 0, 0, 0], ["Ir", "4c", 0.25, 0.25, 0.25], ["O", "4e", 0, 0.25, 0.3082], ["O", "4e", 0, 0.25, 0.9261], ["O", "16j", 0.1977, 0.0693, 0.1238]]}}, "values": {"formation_energy_eV_per_atom": -1.898, "energy_above_hull_meV_per_atom": 55, "band_gap_eV": 0.0, "states_at_fermi_level_per_eV_per_atom": 0.12, "unenhanced_sommerfeld_coefficient_mJ_per_K2_per_mol_of_atoms": 0.28, "density_g_per_cm3": 7.27, "volume_Å3_per_atom": 16.88, "magnetic_order": "ferrimagnetic", "kind_of_order_is_decided_in_this_method": true, "net_moment_μB_per_formula_unit": 0.73, "band_gap_with_spin_orbit_eV": 0.0, "states_at_fermi_level_with_spin_orbit_per_eV_per_atom": 0.13, "dimensions_of_bonding": 3, "is_polar": false, "nearest_neighbours_Å": {"Ir–O": 1.89, "Pu–O": 1.91, "Cs–O": 3.24}, "neighbours": {"Cs": "12 O at 3.24 to 3.67 Å [1 more O at 3.87 Å]", "Pu1": "6 O (4 at 2.04 and 2 at 2.33 Å) [PuO₆ octahedron, uneven bonds]", "Pu2": "6 O (2 at 1.91 and 4 at 2.18 Å, the nearest two 180° apart) [PuO₆ octahedron, uneven bonds]", "Ir": "6 O (2 at 1.89, 2 at 1.91 and 2 at 1.96 Å) [IrO₆ octahedron, angles 87 to 93°]", "O1": "2 Pu at 1.91 and 2.33 Å (134° apart) and 3 Cs (1 at 3.38 and 2 at 3.67 Å)", "O2": "2 Ir at 1.91 Å (146° apart) and 1 Cs at 3.24 Å", "O3 and O4": "1 Ir at 1.89 to 1.96 Å, 1 Pu at 2.04 to 2.18 Å and 2 Cs at 3.28 to 3.56 Å"}, "shortest_distances_of_other_pairs_Å": {"Ir–Ir": 3.65, "Pu–Ir": 3.74, "Pu–Pu": 3.9}, "lowest_mixture_of_other_formulas": [{"formula": "CsIr2O6", "space_group": "Fd-3m", "share_of_atoms": 0.5, "formation_energy_eV_per_atom": -1.134, "structure_is_from": "Alexandria"}, {"formula": "CsPuO4", "space_group": "P2_1/c", "share_of_atoms": 0.333, "formation_energy_eV_per_atom": -2.352, "structure_is_by_analogy": true}, {"formula": "PuO2", "space_group": "Fm-3m", "share_of_atoms": 0.167, "formation_energy_eV_per_atom": -3.613, "structure_is_from": "the Materials Project"}], "energy_above_that_mixture_meV_per_atom": 55}, "notes_on_the_results": {"notes": ["The crystal's relaxation began in space group Imma with 18 atoms in the primitive cell, and didn't keep that symmetry.", "Through its 6 O, each Pu shares corners with 2 Pu (Pu–O–Pu 134°) and 4 Ir. Through its 6 O, Ir shares corners with 4 Pu and 2 Ir (Ir–O–Ir 146°). That count leaves out Cs.", "Occupations of the f shells' natural orbitals, out of 1 for each spin, with U = 1 eV on Pu: Pu1, majority 0.99, 0.97, 0.94, 0.52, 0.32, 0.21, 0.14 and minority 0.23, 0.20, 0.14, 0.12, 0.06, 0.05, 0.00; Pu2, majority 0.99, 0.92, 0.79, 0.59, 0.27, 0.25, 0.11 and minority 0.34, 0.19, 0.18, 0.10, 0.09, 0.07, 0.00. These 5f orbitals are found without spin–orbit coupling, which would mix them, so the real states are combinations of them.", "The electrons with a U may settle in several states, and this is the lowest that a search found in this cell. The orbitals with a U have less symmetry than the starting structure, and the atoms were free to follow. An order of f orbitals can distort a crystal far more here than it really does.", "It has no gap, as the valence and conduction bands overlap, by at least 0.61 eV.", "With spin–orbit coupling any gap is at most 0.04 eV.", "The crystal comes out as a metal with its U, which suits insulators: a U favours moments, and an order of charges or orbitals that would open a gap can be missed."]}, "run_times": {"relaxation_and_ground_state": ["The learned potential PET-OMat, first guess at the structure, which DFT may not use (18 atoms): 8 s on 4 vCPUs (Intel Xeon).", "r²SCAN+U single point, 13 runs (18 atoms): from 46 s (5×5×5 k-mesh, light settings) to 4.2 min (36 k-points, spin-polarised) on 4 vCPUs (Intel Xeon), summing to 28 min.", "r²SCAN+U single point, 37 runs: from 28 s (18 atoms, 108 k-points, light settings) to 9.6 min (36 atoms, 160 k-points, spin-polarised) on 16 vCPUs, summing to 93 min.", "r²SCAN+U search for the lowest filling of the orbitals, 3 runs (18 atoms, 2×2×2 k-mesh, spin-polarised, light settings): 49 s to 3.5 min each on 4 vCPUs (Intel Xeon), summing to 5.5 min.", "r²SCAN+U relaxation, 7 runs: from 1.8 min (18 atoms, 144 k-points, 7 steps) to 15 min (18 atoms, 5×5×5 k-mesh, spin-polarised, 14 steps) on 16 vCPUs (Intel Xeon), summing to 48 min.", "r²SCAN+U single point with band energies, 2 runs (18 atoms, 300 k-points, spin-polarised): 4.5 min (bands at 22 k-points) and 5.1 min (bands at 226 k-points) on 16 vCPUs (Intel Xeon).", "r²SCAN+U single point with density of states (18 atoms, 4×4×4 k-mesh, 8×8×8 k-mesh for the density of states, spin-polarised): 2.4 min on 16 vCPUs (Intel Xeon).", "r²SCAN+U+SOC single point with density of states (18 atoms, 4×4×4 k-mesh, 8×8×8 k-mesh for the density of states): 10 min on 16 vCPUs (Intel Xeon).", "r²SCAN+U+SOC single point with band energies (18 atoms, 4×4×4 k-mesh, bands at 17 k-points): 8.6 min on 16 vCPUs (Intel Xeon).", "Together these used 48 vCPU-hours."]}}